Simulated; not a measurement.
{"material": "amorphous SiO₂/largely crystalline HfO₂ with an oxide layer of 50% Ta and 50% Zr, at 10.9×10¹⁴ cations/cm²", "family": "thinner and thicker dipole layers between amorphous silica and largely crystalline hafnia", "design": {"dopant": "Ta", "codopant": "Zr", "share": 50, "cations": 12}, "added_cations_1e14_per_cm2": {"Ta": 5.44, "Zr": 5.44}, "method": "Learned potentials made this structure. NEP89 quenched the two films, and PET-MAD relaxed them, and then, with every mass set to 25 u, melted the middle of the stack at 5000 K, held it at 3200 K for 4.5 ps, cooled it to 1400 K in 9 ps and then to 100 K, and relaxed it. r²SCAN at 500 eV (PAW, Γ point, dipole correction) then relaxed it for up to 12 steps, towards 0.12 eV/Å. Atoms tagged 0 stayed where the potentials put them, and those tagged 2 moved as one body. The undoped stacks' and crystalline oxides' values were calculated beforehand in the DFT code, with the same PAW files. A threshold shift is the vacuum step of a blank, which is the same stack with a layer of HfO₂, less this stack's. The blank's layer has as many cations as this one. What HSE06 adds to the blank is taken from a blank with eight. No cell was tested for whether bonds still join the silica to the hafnia.", "check_against_measurements": "At this dose the method failed its check. With La, Al and Y, mean shifts from the blank were 0.37 V off, where predicting no shift gives 0.29, though the three came out in the measured order. From the stack with no layer, which wasn't the check's zero, they were 0.20 V off. The measured values were interpolated or scaled from other doses, and the other elements and quantities are unchecked at this one. Measured with Ta alone, in other stacks: about +0.1 V from a cap of unknown dose (Sato et al., VLSI Symposium 2008). No measured shift was compared for Zr.", "limits": "There is no silicon channel, gate metal or fixed charge, and the layer was put at the interface by hand. The potentials have no explicit long-range electrostatics. PET-MAD's energies favour large dipoles more than r²SCAN's do, so it probably exaggerates differences between layers. The slab's free faces can set its gap. The melt's height is fixed by an assumed volume for each oxide, which the added thickness mostly repeats.", "note": "This is one small glass. Its step scatters from glass to glass by 0.6 to 1.2 V, depending on the layer, so only the mean of many is a prediction. A state's shares are as the DFT code divides it among the atoms, and another division would give other shares.", "zero_of_the_shifts": "The blank only adds HfO₂ to HfO₂, which should shift nothing, yet its vacuum step lies 0.41 ± 0.05 V from that of the stack with no layer, for an unknown cause. So the zero of these shifts is unsure by about that much, and those from the blank were mostly more negative than the measured ones. This layer's mean shift is negative from the blank and positive from the stack with no layer, so the calculation doesn't show which way it moves a threshold.", "threshold_shift_of_all_cells_V": {"mean": -0.177, "standard_error": 0.065, "cells": 128, "mean_from_the_stack_with_no_layer": 0.232}, "r2SCAN": {"vacuum_step_hafnia_less_silica_eV": -2.087, "slab_gap_eV": 3.794, "highest_filled_state_shares": {"O": 0.93, "Si": 0.01, "Hf": 0.01, "Zr": 0.01, "Ta": 0.05}, "lowest_empty_state_shares": {"O": 0.35, "Si": 0.0, "Hf": 0.09, "Zr": 0.15, "Ta": 0.41}, "threshold_shift_V": 0.142, "largest_force_left_eV_per_angstrom": 0.067, "dopants": {"Ta": {"effective_coordination_number": 4.68, "oxygen_bond_angstrom": 1.908, "share_of_its_oxygens_on_Si": 0.13, "share_of_its_oxygens_on_Hf": 0.26}, "Zr": {"effective_coordination_number": 5.29, "oxygen_bond_angstrom": 2.089, "share_of_its_oxygens_on_Si": 0.1, "share_of_its_oxygens_on_Hf": 0.58}}, "Si_O_Si_bridges": 45, "oxygens_on_one_Si": 6, "O_O_bonds": 0}, "structure_from_the_learned_potentials": {"cell_angstrom": [10.5, 10.5, 31.0], "elements": "O O O O O Si Si O O O O O O O Si O O Si O O O Si Si Si Si O O Si O O O Si O Si O O O O O O O Si O O O Si O Si O O Si Si O O Si O Si O O Si Si O O O Si O Si O O Si O Si Hf Hf Hf Hf Hf O O O O Hf O O Hf O Hf Hf Hf O O O O Hf O Hf O O O O O O O O O O O O O O O Hf Hf O Hf O Hf O O O Hf O Hf O O O O Hf O Hf O Hf Hf Hf O O O O O O O O O Hf Zr O Ta Ta O O O O Zr O Ta Zr O O O Zr Ta Ta O O O O O O O O O Zr O Ta O O Zr O O O O O O", "tags": "111011110011111000011110100010110000011011011000010000010010110001100001212121212122212122111222111222212211211212212212111122111111212212212211111111111111111111111111111111111111111", "positions_angstrom": [[5.378, 6.533, 18.047], [2.443, 8.695, 10.806], [2.144, 4.806, 10.105], [6.349, 4.383, 5.784], [7.02, 8.976, 9.314], [2.137, 9.483, 12.217], [1.842, 4.176, 11.572], [5.491, 6.054, 11.903], [3.03, 7.819, 6.136], [0.044, 4.913, 8.514], [10.309, 0.288, 10.046], [7.728, 2.95, 12.172], [8.358, 10.039, 11.522], [7.769, 5.098, 10.852], [10.381, 4.965, 13.751], [4.617, 9.996, 6.305], [5.6, 1.878, 5.79], [1.66, 4.864, 8.571], [2.139, 3.711, 7.538], [2.962, 4.534, 12.686], [7.483, 7.588, 11.479], [7.797, 3.502, 10.685], [2.5, 9.356, 9.33], [7.954, 4.515, 6.048], [6.722, 6.298, 10.873], [3.749, 8.804, 8.485], [10.024, 2.492, 7.47], [2.183, 3.877, 5.918], [6.59, 2.938, 9.824], [4.959, 3.397, 7.864], [0.53, 9.765, 12.316], [8.674, 2.43, 13.363], [3.728, 3.622, 5.488], [8.817, 10.15, 6.184], [9.662, 0.844, 5.453], [1.021, 2.878, 5.322], [1.15, 9.013, 8.483], [5.035, 4.348, 14.335], [6.268, 6.517, 9.338], [2.187, 6.271, 7.976], [9.617, 3.568, 14.084], [2.891, 1.426, 10.77], [5.723, 0.973, 8.263], [9.463, 8.373, 9.841], [2.534, 0.477, 9.493], [6.803, 7.678, 8.335], [1.872, 5.429, 5.509], [10.202, 9.527, 8.967], [5.679, 7.827, 7.166], [9.456, 6.214, 14.192], [5.149, 3.364, 6.236], [10.038, 2.383, 5.842], [9.385, 9.998, 7.686], [8.171, 4.303, 7.664], [5.798, 0.552, 6.681], [4.233, 2.171, 10.234], [9.48, 3.697, 8.412], [8.848, 3.365, 5.302], [9.716, 1.42, 12.635], [4.233, 8.568, 6.971], [8.057, 8.782, 10.572], [9.153, 3.132, 9.881], [7.244, 10.468, 6.301], [8.555, 5.945, 5.532], [9.135, 7.288, 6.251], [1.826, 2.568, 11.239], [5.331, 2.344, 9.052], [8.223, 7.359, 7.61], [0.26, 7.228, 6.429], [1.817, 6.752, 6.464], [8.934, 8.699, 5.45], [9.868, 0.163, 11.635], [0.995, 1.292, 25.262], [5.31, 4.794, 21.524], [3.59, 3.042, 24.177], [10.228, 8.311, 18.078], [8.838, 6.542, 24.154], [1.123, 7.52, 16.862], [2.473, 4.791, 23.881], [9.024, 1.233, 20.216], [7.718, 4.793, 23.869], [2.553, 3.082, 20.327], [4.96, 3.046, 25.65], [7.403, 10.036, 25.687], [6.255, 1.29, 25.273], [9.108, 9.971, 22.015], [3.591, 6.544, 24.174], [7.874, 3.075, 20.22], [8.836, 10.042, 24.153], [2.147, 3.04, 25.698], [1.037, 10.054, 18.425], [3.878, 6.569, 22.037], [1.395, 4.824, 20.058], [6.255, 4.792, 25.27], [10.205, 3.042, 25.629], [0.999, 4.79, 25.264], [6.384, 6.57, 21.488], [4.018, 2.81, 18.746], [6.363, 3.005, 21.681], [5.0, 1.298, 23.691], [5.0, 8.292, 23.69], [7.404, 6.542, 25.684], [2.146, 6.542, 25.69], [3.902, 9.9, 22.054], [7.719, 8.291, 23.866], [10.247, 1.295, 23.672], [6.482, 8.463, 19.685], [1.143, 7.905, 19.831], [10.248, 8.296, 23.674], [9.107, 3.052, 21.972], [9.11, 6.542, 21.953], [6.256, 8.29, 25.268], [10.119, 1.228, 18.25], [7.403, 3.043, 25.687], [0.999, 8.293, 25.261], [6.714, 0.852, 16.919], [3.588, 10.045, 24.173], [4.959, 10.045, 25.645], [9.314, 1.118, 16.317], [2.144, 10.043, 25.694], [10.461, 8.236, 21.612], [6.761, 8.681, 16.845], [5.106, 1.243, 21.568], [6.377, 10.094, 21.645], [10.206, 6.543, 25.628], [4.959, 6.544, 25.65], [1.112, 10.046, 21.424], [5.182, 8.338, 21.513], [8.876, 10.02, 18.342], [2.505, 6.505, 20.498], [3.862, 3.154, 21.953], [10.48, 4.781, 21.6], [8.836, 3.043, 24.154], [0.03, 1.363, 21.602], [2.472, 1.294, 23.879], [10.247, 4.79, 23.676], [1.169, 3.057, 21.938], [2.474, 8.296, 23.88], [4.998, 4.797, 23.691], [1.158, 6.536, 21.986], [10.203, 10.048, 25.627], [7.719, 1.292, 23.875], [6.368, 1.382, 19.701], [7.911, 9.98, 20.275], [7.901, 6.451, 19.981], [7.68, 9.8, 14.409], [2.961, 4.428, 14.687], [8.086, 10.072, 16.069], [3.407, 1.143, 20.431], [3.909, 4.992, 19.974], [3.444, 4.571, 16.54], [7.657, 2.07, 14.546], [4.808, 4.604, 18.029], [1.199, 5.102, 14.731], [5.26, 1.414, 17.992], [7.891, 2.862, 16.378], [2.976, 0.408, 12.051], [1.738, 10.13, 15.536], [6.544, 4.665, 19.717], [2.449, 9.912, 19.879], [5.232, 6.057, 13.779], [5.31, 8.402, 17.926], [3.754, 8.173, 19.933], [9.349, 8.572, 16.19], [6.045, 3.214, 17.287], [2.431, 2.599, 14.523], [1.149, 2.12, 17.148], [8.714, 6.839, 18.055], [3.586, 6.507, 14.565], [8.7, 2.756, 18.296], [9.062, 4.787, 20.122], [8.337, 6.692, 15.806], [0.98, 1.828, 19.787], [2.236, 1.348, 15.912], [2.562, 8.638, 13.488], [3.926, 8.442, 16.646], [2.364, 8.16, 15.475], [8.09, 4.813, 16.238], [9.088, 8.269, 20.118], [4.58, 10.183, 18.556], [6.59, 6.801, 14.739], [0.438, 4.771, 12.21], [3.965, 1.266, 16.537]]}, "structure_after_r2SCAN": {"cell_angstrom": [10.5, 10.5, 31.0], "elements": "O O O O O Si Si O O O O O O O Si O O Si O O O Si Si Si Si O O Si O O O Si O Si O O O O O O O Si O O O Si O Si O O Si Si O O Si O Si O O Si Si O O O Si O Si O O Si O Si Hf Hf Hf Hf Hf O O O O Hf O O Hf O Hf Hf Hf O O O O Hf O Hf O O O O O O O O O O O O O O O Hf Hf O Hf O Hf O O O Hf O Hf O O O O Hf O Hf O Hf Hf Hf O O O O O O O O O Hf Zr O Ta Ta O O O O Zr O Ta Zr O O O Zr Ta Ta O O O O O O O O O Zr O Ta O O Zr O O O O O O", "tags": "111011110011111000011110100010110000011011011000010000010010110001100001212121212122212122111222111222212211211212212212111122111111212212212211111111111111111111111111111111111111111", "positions_angstrom": [[5.718, 6.059, 17.82], [2.48, 8.561, 10.752], [2.131, 4.72, 10.109], [6.349, 4.383, 5.784], [7.006, 8.952, 9.346], [2.235, 9.304, 12.182], [1.887, 4.005, 11.545], [5.485, 5.955, 11.794], [3.03, 7.819, 6.136], [0.044, 4.913, 8.514], [10.36, 0.24, 10.067], [7.823, 2.792, 12.164], [8.43, 9.949, 11.551], [7.792, 5.011, 10.931], [10.528, 4.618, 13.835], [4.617, 9.996, 6.305], [5.6, 1.878, 5.79], [1.66, 4.864, 8.571], [2.139, 3.711, 7.538], [3.052, 4.322, 12.627], [7.516, 7.506, 11.452], [7.831, 3.425, 10.7], [2.497, 9.303, 9.321], [7.954, 4.515, 6.048], [6.76, 6.222, 10.831], [3.749, 8.804, 8.485], [10.024, 2.492, 7.47], [2.183, 3.877, 5.918], [6.595, 2.918, 9.846], [4.959, 3.397, 7.864], [0.623, 9.576, 12.31], [8.754, 2.175, 13.308], [3.728, 3.622, 5.488], [8.817, 10.15, 6.184], [9.662, 0.844, 5.453], [1.021, 2.878, 5.322], [1.15, 9.013, 8.483], [5.207, 4.016, 14.101], [6.338, 6.453, 9.295], [2.187, 6.271, 7.976], [9.63, 3.279, 14.185], [2.953, 1.306, 10.779], [5.723, 0.973, 8.263], [9.472, 8.348, 9.818], [2.558, 0.411, 9.495], [6.803, 7.678, 8.335], [1.872, 5.429, 5.509], [10.202, 9.527, 8.967], [5.679, 7.827, 7.166], [9.699, 5.913, 14.268], [5.149, 3.364, 6.236], [10.038, 2.383, 5.842], [9.385, 9.998, 7.686], [8.171, 4.303, 7.664], [5.798, 0.552, 6.681], [4.263, 2.108, 10.248], [9.48, 3.697, 8.412], [8.848, 3.365, 5.302], [9.885, 1.285, 12.6], [4.233, 8.568, 6.971], [8.076, 8.725, 10.575], [9.174, 3.095, 9.87], [7.244, 10.468, 6.301], [8.555, 5.945, 5.532], [9.135, 7.288, 6.251], [1.855, 2.412, 11.221], [5.337, 2.339, 9.052], [8.223, 7.359, 7.61], [0.26, 7.228, 6.429], [1.817, 6.752, 6.464], [8.934, 8.699, 5.45], [9.972, 0.0, 11.642], [1.468, 0.785, 25.077], [5.758, 4.298, 21.335], [4.062, 2.535, 23.992], [10.637, 7.873, 17.935], [9.31, 6.035, 23.968], [1.558, 7.103, 16.76], [2.946, 4.284, 23.696], [9.447, 0.756, 20.055], [8.191, 4.286, 23.684], [2.984, 2.594, 20.154], [5.433, 2.539, 25.465], [7.875, 9.529, 25.502], [6.727, 0.783, 25.088], [9.561, 9.478, 21.842], [4.063, 6.037, 23.989], [8.312, 2.595, 20.059], [9.308, 9.535, 23.968], [2.619, 2.533, 25.513], [1.456, 9.62, 18.31], [4.334, 6.064, 21.855], [1.84, 4.34, 19.893], [6.727, 4.285, 25.085], [10.677, 2.535, 25.444], [1.472, 4.282, 25.078], [6.841, 6.075, 21.338], [4.451, 2.32, 18.613], [6.815, 2.511, 21.519], [5.472, 0.791, 23.506], [5.473, 7.785, 23.505], [7.876, 6.035, 25.499], [2.618, 6.035, 25.505], [4.344, 9.366, 21.842], [8.192, 7.784, 23.681], [10.719, 0.788, 23.487], [6.94, 7.955, 19.521], [1.636, 7.446, 19.679], [10.72, 7.789, 23.489], [9.567, 2.561, 21.8], [9.571, 6.052, 21.76], [6.729, 7.782, 25.083], [10.527, 0.801, 18.078], [7.875, 2.536, 25.501], [1.471, 7.786, 25.076], [7.115, 0.334, 16.805], [4.06, 9.538, 23.988], [5.431, 9.538, 25.46], [9.719, 0.718, 16.128], [2.617, 9.536, 25.509], [10.944, 7.768, 21.434], [7.194, 8.153, 16.715], [5.54, 0.753, 21.374], [6.822, 9.604, 21.48], [10.678, 6.036, 25.443], [5.432, 6.037, 25.465], [1.56, 9.575, 21.241], [5.655, 7.835, 21.325], [9.285, 9.585, 18.176], [2.958, 6.004, 20.329], [4.324, 2.666, 21.768], [10.941, 4.282, 21.42], [9.309, 2.536, 23.969], [0.484, 0.88, 21.418], [2.944, 0.787, 23.694], [10.72, 4.283, 23.491], [1.638, 2.561, 21.795], [2.947, 7.789, 23.695], [5.47, 4.29, 23.506], [1.615, 6.046, 21.815], [10.676, 9.541, 25.442], [8.191, 0.784, 23.69], [6.782, 0.896, 19.552], [8.355, 9.496, 20.11], [8.37, 5.964, 19.858], [8.065, 9.306, 14.299], [3.176, 4.026, 14.584], [8.508, 9.657, 15.932], [3.778, 0.656, 20.311], [4.354, 4.506, 19.787], [3.785, 4.071, 16.42], [7.799, 1.634, 14.467], [5.201, 4.113, 17.835], [1.369, 4.548, 14.778], [5.666, 0.921, 17.843], [8.282, 2.514, 16.213], [3.049, 0.247, 12.031], [1.985, 9.785, 15.468], [6.992, 4.193, 19.555], [2.93, 9.39, 19.7], [5.371, 5.768, 13.667], [5.689, 7.92, 17.779], [4.242, 7.631, 19.718], [9.75, 8.142, 16.091], [6.415, 2.694, 17.112], [2.803, 2.173, 14.373], [1.558, 1.75, 17.03], [9.138, 6.392, 17.944], [3.732, 6.139, 14.533], [9.08, 2.29, 18.122], [9.52, 4.283, 19.949], [8.488, 6.37, 15.806], [1.35, 1.44, 19.611], [2.623, 0.955, 15.796], [2.75, 8.389, 13.38], [4.335, 8.105, 16.488], [2.702, 7.849, 15.363], [8.244, 4.477, 16.241], [9.569, 7.81, 19.951], [4.992, 9.698, 18.49], [6.782, 6.392, 14.617], [0.491, 4.485, 12.273], [4.343, 0.74, 16.429]]}, "run_times": ["melt and quench of 2 cells with the learned potential PET-MAD, 64 runs (183 atoms): 2,191 to 5,471 s each on 4 vCPUs (AMD EPYC, Intel Xeon).", "r²SCAN relaxation, 128 runs (183 atoms): 156 to 1,100 s each on 16 vCPUs (AMD EPYC, Intel Xeon).", "HSE06 single point, 4 runs (183 atoms): 549 to 808 s each on 16 vCPUs (AMD EPYC)."]}